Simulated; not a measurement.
{"series": "A molecule breaks one of a surface atom's bonds (the etchant: Cl₂; the proton's relay: none; the surface: Si(100)-(2×1), with one Cl on each dimer atom; the site: 1; the atom's end groups: Cl; the atom's bonds to the solid: 3; the atom's replaced neighbours: 1 Ge; the kind of bond: one to the solid)", "what_changes": "the bond", "about": "These values are gathered from the members' own records, and the series may have further members that aren't given here. A pair of members is compared in the methods that have both. The methods disagree on it if two put it in opposite orders, each by more than any stated margin, and it's otherwise too close to tell if one is within that margin. Signs are counted likewise. A percentage is null where the mean size is within the margin. Agreement between methods doesn't show that they're right.", "quantities": [{"quantity": "the adsorption energy, in eV", "methods_and_checks": ["Plane-wave PAW DFT on slabs in VASP 6.6.1, with no zero-point terms. A learned potential proposed the structures, r²SCAN+rVV10 converged them, and any other method is a single point on those. Where 17 saddles from the same search were set against experiments, mostly for small molecules on silicon and metals, r²SCAN+rVV10's energy from the gas was off by 0.38 eV on average (70% of their mean size), and too low in 16. Against seven measured activation energies of eliminations from silanes, halodisilanes and germanes in the gas, r²SCAN+rVV10 with zero-point terms was off by 0.18 eV on average (8%), and missed our mark on the changes between like reactions (0.28 eV off, or about 100% of their mean size). On those molecules ωB97M-V (7%) and CCSD(T) (5%) met our marks. The highest step of one atom's removal didn't predict the measured activation energies of eight whole etches of Si and SiO₂, and missed our mark. Three of those, all by halogens or their atoms, had a stage for which no path to a stable product was found, and the other five were off by 0.8 eV on average (about 80%). These checks, and any counts of repeated searches, are from calculations in our DFT code, another code. The quickest 26 of 28 steps that were searched afresh in both codes had the same sort of outcome, though in one a search found only a part of the path. Their r²SCAN+rVV10 barriers and other energies differed by a mean 0.018 eV (under 2%), and by at most 0.05 eV but for two reaction energies (0.13 and 0.28 eV), whose searches probably found different products. The other 2 weren't compared. RPBE has no dispersion term, so can put a state that dispersion binds, as it does a large adsorbed molecule, far too high. The methods' agreement is therefore also counted without it."], "members": [{"member": "to *Ge (a back bond)", "note": "Its own record lists a doubt. A search for the etchant's first reaction there has a record of its own.", "r²SCAN+rVV10": -0.19, "HSE06-D3(BJ)": -0.19, "rev-vdW-DF2": -0.17, "RPBE": 0.11}, {"member": "to *Si (a back bond)", "note": "Its own record lists a doubt. A search for the etchant's first reaction there has a record of its own.", "r²SCAN+rVV10": -0.18, "HSE06-D3(BJ)": -0.19, "rev-vdW-DF2": -0.17, "RPBE": 0.1}], "agreement": {"margin": 0.03, "all methods but RPBE": {"on_each_member's_sign": {"agree": 2, "disagree": 0}, "on_each_pair's_order": {"agree": 0, "disagree": 0, "too_close_to_tell": 1}}, "all methods": {"on_each_member's_sign": {"agree": 0, "disagree": 2}, "on_each_pair's_order": {"agree": 0, "disagree": 0, "too_close_to_tell": 1}}, "HSE06-D3(BJ) against r²SCAN+rVV10": {"on_each_member's_sign": {"agree": 2, "disagree": 0}, "on_each_pair's_order": {"agree": 0, "disagree": 0, "too_close_to_tell": 1}, "mean_difference": -0.005, "mean_absolute_difference_as_percent_of_the_mean_size": 2.7, "mean_absolute_difference_in_changes_between_members_as_percent_of_their_mean_size": null}, "rev-vdW-DF2 against r²SCAN+rVV10": {"on_each_member's_sign": {"agree": 2, "disagree": 0}, "on_each_pair's_order": {"agree": 0, "disagree": 0, "too_close_to_tell": 1}, "mean_difference": 0.015, "mean_absolute_difference_as_percent_of_the_mean_size": 8.1, "mean_absolute_difference_in_changes_between_members_as_percent_of_their_mean_size": null}, "RPBE against r²SCAN+rVV10": {"on_each_member's_sign": {"agree": 0, "disagree": 2}, "on_each_pair's_order": {"agree": 0, "disagree": 0, "too_close_to_tell": 1}, "mean_difference": 0.29, "mean_absolute_difference_as_percent_of_the_mean_size": 156.8, "mean_absolute_difference_in_changes_between_members_as_percent_of_their_mean_size": null}}}, {"quantity": "the reaction energy, in eV", "methods_and_checks": ["Plane-wave PAW DFT on slabs in VASP 6.6.1, with no zero-point terms. A learned potential proposed the structures, r²SCAN+rVV10 converged them, and any other method is a single point on those. Where 17 saddles from the same search were set against experiments, mostly for small molecules on silicon and metals, r²SCAN+rVV10's energy from the gas was off by 0.38 eV on average (70% of their mean size), and too low in 16. Against seven measured activation energies of eliminations from silanes, halodisilanes and germanes in the gas, r²SCAN+rVV10 with zero-point terms was off by 0.18 eV on average (8%), and missed our mark on the changes between like reactions (0.28 eV off, or about 100% of their mean size). On those molecules ωB97M-V (7%) and CCSD(T) (5%) met our marks. The highest step of one atom's removal didn't predict the measured activation energies of eight whole etches of Si and SiO₂, and missed our mark. Three of those, all by halogens or their atoms, had a stage for which no path to a stable product was found, and the other five were off by 0.8 eV on average (about 80%). These checks, and any counts of repeated searches, are from calculations in our DFT code, another code. The quickest 26 of 28 steps that were searched afresh in both codes had the same sort of outcome, though in one a search found only a part of the path. Their r²SCAN+rVV10 barriers and other energies differed by a mean 0.018 eV (under 2%), and by at most 0.05 eV but for two reaction energies (0.13 and 0.28 eV), whose searches probably found different products. The other 2 weren't compared. RPBE has no dispersion term, so can put a state that dispersion binds, as it does a large adsorbed molecule, far too high. The methods' agreement is therefore also counted without it."], "members": [{"member": "to *Ge (a back bond)", "note": "Its own record lists a doubt. A search for the etchant's first reaction there has a record of its own.", "r²SCAN+rVV10": -1.37, "HSE06-D3(BJ)": -1.23, "rev-vdW-DF2": -1.31, "RPBE": 0.12}, {"member": "to *Si (a back bond)", "note": "Its own record lists a doubt. A search for the etchant's first reaction there has a record of its own.", "r²SCAN+rVV10": -1.65, "HSE06-D3(BJ)": -1.52, "rev-vdW-DF2": -1.59, "RPBE": -0.17}], "agreement": {"margin": 0.03, "all methods but RPBE": {"on_each_member's_sign": {"agree": 2, "disagree": 0}, "on_each_pair's_order": {"agree": 1, "disagree": 0}}, "all methods": {"on_each_member's_sign": {"agree": 1, "disagree": 1}, "on_each_pair's_order": {"agree": 1, "disagree": 0}}, "HSE06-D3(BJ) against r²SCAN+rVV10": {"on_each_member's_sign": {"agree": 2, "disagree": 0}, "on_each_pair's_order": {"agree": 1, "disagree": 0}, "mean_difference": 0.135, "mean_absolute_difference_as_percent_of_the_mean_size": 8.9, "mean_absolute_difference_in_changes_between_members_as_percent_of_their_mean_size": 3.6}, "rev-vdW-DF2 against r²SCAN+rVV10": {"on_each_member's_sign": {"agree": 2, "disagree": 0}, "on_each_pair's_order": {"agree": 1, "disagree": 0}, "mean_difference": 0.06, "mean_absolute_difference_as_percent_of_the_mean_size": 4.0, "mean_absolute_difference_in_changes_between_members_as_percent_of_their_mean_size": 0.0}, "RPBE against r²SCAN+rVV10": {"on_each_member's_sign": {"agree": 1, "disagree": 1}, "on_each_pair's_order": {"agree": 1, "disagree": 0}, "mean_difference": 1.49, "mean_absolute_difference_as_percent_of_the_mean_size": 98.3, "mean_absolute_difference_in_changes_between_members_as_percent_of_their_mean_size": 3.6}}}]}